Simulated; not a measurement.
{"formula": "Hg3SnTe2F6", "space_group": "C2/m", "property": "band gap", "method": {"name": "HSE06, without phonons or spin–orbit coupling, but for the values that name the coupling", "program": "dft", "known_error": "In our tests on 150 semiconductors to which it gave 1 to 4 eV, HSE06 missed the measured gap by 0.3 eV on average, and was up to about 1 eV too narrow in ionic ones."}, "notes": ["HSE06's band edges were sought on its k-mesh, at points where the ground state's bands lie at or near their edges, and where its own levels pointed to a narrower gap. So a place that symmetry doesn't fix is usually taken from those bands, and is only rough.", "The change that spin–orbit coupling makes to the gap is from HSE06 made self-consistent with it.", "In our tests on 16 gaps under 4 eV, HSE06 with the coupling was 0.2 eV narrower than measured on average, and it can be 1 eV narrower in an ionic crystal.", "Coordinates of k are in the reciprocal axes of the conventional cell."], "structure": {"cell": {"a": 13.652, "b": 7.253, "c": 4.962, "beta": 100.2}, "sites": [["Hg", "2a", 0, 0, 0], ["Hg", "4f", 0.25, 0.25, 0.5], ["Sn", "2d", 0, 0.5, 0.5], ["Te", "4i", 0.198, 0, 0.1058], ["F", "4i", 0.3936, 0, 0.7229], ["F", "8j", 0.0739, 0.3011, 0.7232]], "relaxed_in": "r²SCAN+rVV10", "starting_structure": "a calculated one from the Alexandria database"}, "values": {"band_gap_eV": 3.16, "gap_type": "indirect", "valence_top_at": "zone-boundary point k = (1, 0, 0)", "conduction_bottom_at": "near k = (0.02, 0, −0.06)", "least_direct_gap_eV": 3.38, "least_direct_gap_at": "Γ", "band_gap_with_spin_orbit_eV": 3.08, "least_direct_gap_with_spin_orbit_eV": 3.25}, "ground_state": {"method": "r²SCAN+rVV10", "program": "dft", "energy_above_hull_meV_per_atom": 0, "band_gap_eV": 2.71, "band_gap_with_spin_orbit_eV": 2.64, "magnetic_order": "none"}, "run_times": {"this_property": ["HSE06 single point with band energies, 2 runs (12 atoms): 19 s (30 k-points, bands at 2 k-points) and 49 s (48 k-points, bands at 8 k-points) on 16 vCPUs (Intel Xeon).", "HSE06+SOC single point with band energies (12 atoms, 30 k-points, bands at 2 k-points): 92 s on 32 vCPUs (Intel Xeon).", "Together these used 67 vCPU-minutes."]}}